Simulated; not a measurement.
{"subject": "Diffusion of one Ag adatom on Cu(100) under 3% of biaxial tension", "series": ["Adatoms on Cu(100) under 3% of biaxial tension, in which the adatom changes", "Ag adatoms on Cu(100), under strain, in which the biaxial strain changes"], "substrate": "The cell has Cu₈₀ and one adatom, in 10.37 × 10.37 Å at 90°, and is 22.6 Å high. It was cut from the fcc crystal (a = 3.561 Å in r²SCAN+rVV10), with close-packed rows along x, and its lowest 32 atoms are held. The clean slab was relaxed in each semilocal method, also from one random shake, which found nothing lower by over 0.02 eV. No other reconstruction was tried, whatever the real face does.", "method": {"r²SCAN+rVV10": "Plane-wave PAW in the DFT code, with a cutoff of 450 eV (the middle of a smooth one), 3 × 3 k-points centred on Γ, Gaussian smearing of 0.15 eV extrapolated to zero, and a dipole correction. Sites and saddles were run without spin, unless a test of each found a lower magnetic state. Each site and saddle is converged to 0.03 eV/Å on DFT's own forces, and each saddle's DFT curvature along its path is negative or nearly zero, unless a doubt says otherwise. Forces had an SCF tolerance of 1e-6 eV an atom, which is looser than the default. Each energy had the default, and the program's search for lower electronic states.", "PBEsol": "Converged in the same way at its own lattice constant (+0.1%), with a cutoff of 420 eV. Its points began at r²SCAN+rVV10's, and it had no search of its own for other sites or paths.", "RPBE": "Converged in the same way at its own lattice constant (+3.2%), with a cutoff of 420 eV. Its points began at r²SCAN+rVV10's, and it had no search of its own for other sites or paths.", "search": "The learned potential PET-MAD-S v1.6.0 and then PET-OMAD-S v1.0.0, corrected to this case's 16 r²SCAN+rVV10 points, proposed the structures. From 5 unlike places it found 1 site and traced 1 path between sites, and 2 exchanges with one surface atom, of which DFT followed the lowest if it came within about 0.6 eV of the hops. Every energy here is DFT's, but which sites a saddle joins, and the stability of each point in other directions, rest on that corrected potential.", "left_out": "The energies have no zero-point or thermal part, and no spin–orbit coupling. The cell is neutral, and the surface has no defects but those named."}, "known_errors": ["No measurement on a strained, capped, alloyed or partly covered metal was compared. Against 87 measured barriers on flat faces, mostly of metals, r²SCAN+rVV10's median error is 26% (0.08 eV), more often too high than too low, which misses our mark of 20%. Between cases that share an adatom or a substrate and differ by over 0.1 eV, it has the right order in 169 of 186 pairs, with a mean error of 47% of the mean difference. The measurements have errors too, and those of different laboratories sometimes differ severalfold. On the 67 that all three have, the median errors are 25% in r²SCAN+rVV10, 26% in PBEsol and 19% in RPBE.", "Against 26 measured adsorption energies of metal atoms, nearly all on metals, r²SCAN+rVV10's median error is 26% (0.53 eV; always guessing the measured median gives 15%), and it binds too strongly in 21. That misses our mark of 10%.", "A harder search from other starts, begun on another potential, was made for 24 random cases of this sort. It changed none of 31 barriers by over 0.03 eV, and 2 more had a value in only one of the searches. Rearranged structures are only met by chance, and it met one over 0.1 eV below the usual search's lowest in 1 of those cases. In one its lowest site was 1.6 eV (20%) higher.", "In 15 random cases on flat metals, two more layers with a finer k-mesh and more vacuum changed barriers by a mean of 0.01 eV (2% of their mean size) and at most 0.03 eV, and adsorption energies by a mean of 0.04 eV (1% or less of their mean size) and at most 0.14 eV. In 1 case the larger cell gave no barrier. In one more the two cells' lowest sites were unlike structures, 2.8 eV apart.", "In 11 random cases on flat metals, a wider cell changed barriers by a mean of 0.01 eV (3% of their mean size) and at most 0.07 eV, and adsorption energies by a mean of 0.04 eV (1% of their mean size) and at most 0.11 eV. In one more the two cells' lowest sites were unlike structures, 1.1 eV apart."], "meanings": "An adsorption energy is from the clean slab and the free atom, and is negative where the atom binds. A barrier for hopping is the highest saddle on the lowest route that was found from the adatom's lowest site to a copy of it, less that site's energy. A structure counts as rearranged, and not as a site, if an atom of the slab has left its place, or if the adatom lies over 2 Å below where it would touch the slab from above (by covalent radii). In an exchange the adatom takes a surface atom's place, and that atom becomes the adatom. Its barrier also counts from the lowest site.", "energies_eV": {"barrier for hopping, in the easiest direction": {"r²SCAN+rVV10": 0.485, "PBEsol": 0.506, "RPBE": 0.373}, "barrier for exchange with a surface atom": {"r²SCAN+rVV10": 0.821, "PBEsol": 0.814, "RPBE": 0.719}, "adsorption energy": {"r²SCAN+rVV10": -2.878, "PBEsol": -2.809, "RPBE": -1.937}}, "agreement_between_methods": ["The barrier for hopping spans 0.133 eV among these 3 methods, or 29% of their mean size.", "The adsorption energy spans 0.941 eV among these 3 methods, or 37% of their mean size.", "Of the easiest hop and exchange, the easiest hop is lower in r²SCAN+rVV10, PBEsol and RPBE.", "They agree on the sign of each energy that more than one of them gives."], "rates_per_second": {"about": "At 25, 100, 250 and 400 °C, for crossing one copy of that saddle from the site that its barrier counts from, by transition-state theory with no tunnelling or recrossing. Every method takes r²SCAN+rVV10's prefactors, which treat the adatom alone, on a held slab, as a quantum harmonic oscillator. The prefactors haven't been checked against measurements, and an error of 0.1 eV in a barrier changes a rate 49-fold at 25 °C and 5.6-fold at 400 °C.", "hopping, in the easiest direction": {"prefactor": "2.5e12, 2.5e12, 2.5e12, 2.5e12 (from vibrations of 2.6, 2.6 and 3.8 THz at the site, and 2.4 and 4.0 THz across the saddle)", "r²SCAN+rVV10": "1.6e4, 7.0e5, 5.3e7, 5.8e8", "PBEsol": "7.0e3, 3.7e5, 3.3e7, 4.1e8", "RPBE": "1.2e6, 2.3e7, 6.4e8, 4.0e9", "fastest_over_slowest": "1.8e2, 63, 19, 9.9"}, "exchange with a surface atom": {"prefactor": "2.5e12, 2.5e12, 2.5e12, 2.5e12 (assumed to be that for hopping in the easiest direction, so these rates may be tenfold off or more)", "r²SCAN+rVV10": "3.3e-2, 2.0e1, 3.1e4, 1.8e6", "PBEsol": "4.4e-2, 2.5e1, 3.6e4, 2.0e6", "RPBE": "1.8e0, 4.9e2, 3.0e5, 1.0e7", "fastest_over_slowest": "53, 24, 9.6, 5.8"}}, "routes_in_r²SCAN+rVV10": {"barrier for hopping, in the easiest direction": "Routes of this height span the whole plane. On the corrected potential one of them has 1 move, of 2.6 Å, and advances by (0.0, -2.6) Å.", "barrier for exchange with a surface atom": "On the corrected potential the Cu atom that is pushed out ends 3.9 Å from where the adatom was."}, "sites_and_saddles_in_r²SCAN+rVV10": {"lowest site": {"place": "a fourfold hollow", "nearest_neighbours_A": "2 Cu at 2.56, 2 Cu at 2.57", "height_over_the_clean_slab's_outermost_atom_A": 1.77, "most_displaced_atom_of_the_slab": "Cu, by 0.05 Å", "adatom's_Bader_charge_e": -0.07, "adatom's_Hirshfeld_moment_muB": 0.0, "change_in_the_work_function_eV": -0.23, "atoms_around_the_adatom_A": "Ag 0.00 0.00 0.00; Cu -1.32 1.32 -1.75; Cu 1.34 1.32 -1.75; Cu -1.32 -1.34 -1.75; Cu 1.34 -1.33 -1.75; Cu 0.01 -0.01 -3.41"}, "saddle of the hop": {"energy_over_the_lowest_site_eV": 0.485, "place": "a bridge", "nearest_neighbours_A": "2 Cu at 2.46", "height_over_the_clean_slab's_outermost_atom_A": 1.99, "most_displaced_atom_of_the_slab": "Cu, by 0.09 Å", "adatom's_Bader_charge_e": -0.02, "adatom's_Hirshfeld_moment_muB": 0.0, "change_in_the_work_function_eV": -0.29, "adatom's_rough_share_of_the_motion_along_the_path": 0.96, "atoms_around_the_adatom_A": "Ag 0.00 0.00 0.00; Cu -1.36 0.00 -2.06; Cu 1.36 0.00 -2.06; Cu 1.29 2.56 -1.95; Cu -1.29 2.56 -1.95; Cu -1.29 -2.56 -1.95; Cu 1.29 -2.56 -1.95; Cu 0.00 1.31 -3.67; Cu 0.00 -1.31 -3.67"}, "saddle of the exchange": {"energy_over_the_lowest_site_eV": 0.821, "nearest_neighbours_A": "2 Cu at 2.46, 1 Cu at 2.47, 1 Cu at 2.75, 1 Cu at 2.78", "height_over_the_clean_slab's_outermost_atom_A": 1.14, "most_displaced_atom_of_the_slab": "Cu, by 1.63 Å, with its neighbours 2 Cu at 2.30, 1 Cu at 2.46, 1 Ag at 2.47, 1 Cu at 2.51 Å", "adatom's_Bader_charge_e": -0.1, "adatom's_Hirshfeld_moment_muB": 0.0, "change_in_the_work_function_eV": 0.01, "adatom's_rough_share_of_the_motion_along_the_path": 0.46, "atoms_around_the_adatom_A": "Ag 0.00 0.00 0.00; Cu 1.99 -0.87 -1.16; Cu -0.87 1.99 -1.16; Cu -1.74 -1.74 -0.22; Cu 1.79 1.79 -1.10; Cu 0.48 0.48 -2.70; Cu -2.08 0.51 -2.73; Cu 0.51 -2.08 -2.74; Cu -3.56 -0.68 -1.14; Cu -0.68 -3.56 -1.14; Cu -2.05 -2.05 -2.69; Cu -3.41 1.85 -1.15; Cu 1.85 -3.41 -1.15"}, "end of the exchange": {"nearest_neighbours_A": "1 Cu at 2.52, 1 Cu at 2.62, 2 Cu at 2.63, 2 Cu at 2.68, 3 Cu at 2.75", "height_over_the_clean_slab's_outermost_atom_A": 0.33, "most_displaced_atom_of_the_slab": "Cu, by 2.60 Å, with its neighbours 1 Cu at 2.32, 2 Cu at 2.42, 1 Ag at 2.52 Å", "place": "in the place of the atom that it pushed out", "adatom's_Bader_charge_e": -0.11, "adatom's_Hirshfeld_moment_muB": 0.0, "change_in_the_work_function_eV": -0.11, "atoms_around_the_adatom_A": "Ag 0.00 0.00 0.00; Cu -1.55 -1.54 1.24; Cu 1.23 1.23 -1.97; Cu -0.08 2.61 -0.32; Cu 2.61 -0.08 -0.32; Cu -1.37 1.22 -1.96; Cu 1.22 -1.37 -1.96; Cu -1.38 -1.38 -1.94; Cu -0.08 -2.74 -0.27; Cu -2.74 -0.08 -0.27; Cu 2.51 2.51 -0.33; Cu -0.08 -0.08 -3.67; Cu 2.51 -2.67 -0.32; Cu -2.67 2.51 -0.32; Cu -2.75 -2.75 -0.34"}}, "clean_surface": {"work_function_eV": {"r²SCAN+rVV10": 4.54, "PBEsol": 4.58, "RPBE": 4.27}, "top_layer's_d_band_centre_from_the_Fermi_level_eV": {"r²SCAN+rVV10": {"Cu": -2.43}}}, "free_atom": {"moment_muB": {"r²SCAN+rVV10": 1.0, "PBEsol": 1.0, "RPBE": 1.0}}, "run_times": ["r²SCAN+rVV10 relaxation of a bulk metal in the DFT code (1 atoms): 8 s on 8 vCPUs (AMD EPYC).", "r²SCAN+rVV10 relaxation of a clean slab (80 atoms): 387 s on 16 vCPUs (AMD EPYC).", "search for sites and paths on the learned potential PET-MAD-S v1.6.0 (81 atoms): 169 s on 8 vCPUs (AMD EPYC).", "r²SCAN+rVV10 single points that steer the search in the DFT code, 3 runs (81 atoms): 88 to 411 s each on 16 vCPUs (AMD EPYC, Intel Xeon).", "search for sites and paths on the learned potential PET-OMAD-S v1.0.0, corrected to the DFT points so far, 2 runs (81 atoms): 147 to 160 s each on 8 vCPUs (AMD EPYC, Intel Xeon).", "r²SCAN+rVV10 points that settle a minimum, and its search for lower states, in the DFT code, 2 runs (81 atoms): 395 to 929 s each on 16 vCPUs (AMD EPYC, Intel Xeon).", "r²SCAN+rVV10 points that settle a saddle, and its search for lower states, in the DFT code, 2 runs (81 atoms): 515 to 647 s each on 16 vCPUs (AMD EPYC, Intel Xeon).", "r²SCAN+rVV10 single point of a clean slab, with the search for lower states, in the DFT code (80 atoms): 411 s on 16 vCPUs (AMD EPYC).", "r²SCAN+rVV10 states of a free atom in the DFT code (1 atoms): 28 s on 8 vCPUs (AMD EPYC).", "r²SCAN+rVV10 single points for the adatom's vibrations in the DFT code, 2 runs (81 atoms): 348 to 362 s each on 16 vCPUs (AMD EPYC 9755).", "PBEsol relaxation of a bulk metal in the DFT code (1 atoms): 7 s on 8 vCPUs (AMD EPYC).", "PBEsol relaxation of a clean slab, 2 runs (80 atoms): 22 to 308 s each on 16 vCPUs (AMD EPYC).", "PBEsol single point of a clean slab, with the search for lower states, in the DFT code (80 atoms): 300 s on 16 vCPUs (AMD EPYC).", "PBEsol states of a free atom in the DFT code (1 atoms): 9 s on 8 vCPUs (AMD EPYC).", "PBEsol points that settle a minimum, and its search for lower states, in the DFT code (81 atoms): 270 s on 16 vCPUs (Intel Xeon).", "PBEsol points that settle a saddle, and its search for lower states, in the DFT code, 2 runs (81 atoms): 305 to 742 s each on 16 vCPUs (Intel Xeon).", "RPBE relaxation of a bulk metal in the DFT code (1 atoms): 6 s on 8 vCPUs (AMD EPYC).", "RPBE relaxation of a clean slab, 2 runs (80 atoms): 18 to 238 s each on 16 vCPUs (AMD EPYC).", "RPBE single point of a clean slab, with the search for lower states, in the DFT code (80 atoms): 323 s on 16 vCPUs (AMD EPYC).", "RPBE states of a free atom in the DFT code (1 atoms): 10 s on 8 vCPUs (AMD EPYC).", "RPBE points that settle a minimum, and its search for lower states, in the DFT code (81 atoms): 340 s on 16 vCPUs (Intel Xeon).", "RPBE points that settle a saddle, and its search for lower states, in the DFT code, 2 runs (81 atoms): 659 to 792 s each on 16 vCPUs (Intel Xeon)."]}